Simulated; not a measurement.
{"formula": "TlCoGaF6", "space_group": "C2", "property": "magnetic ordering temperature, exchange couplings and magnons", "method": {"name": "r²SCAN+U (U = 2.3 eV on Co) fit to collinear orders' energies, with a classical Monte Carlo", "program": "The DFT code and UppASD 6.0.2", "known_error": "On oxides and fluorides with a U it was mostly too low, and came within a quarter of the measured ordering temperature for 7 of 9 in our first test but only 1 of 11 in a second, where it gave 0.1 to 2 times the measured one, and it was far too high for a ferromagnetic iodide."}, "notes": ["These values belong to the calculated collinear order, which may well not be the real one, and another order would have others.", "The couplings are from the energies of collinear orders, with the relaxed crystal held. 20 runs were made, in cells of up to 36 atoms. The k-meshes have 18 to 45 points.", "The model leaves out anisotropy, which can hold a collinear order against a small gain.", "The Curie–Weiss temperature is much rougher than an ordering temperature, and can have the wrong sign where couplings compete.", "A coupling's neighbours are the number of such pairs that an atom of its first site has, on average.", "With the same couplings, quantum spins S would have mean-field and Curie–Weiss temperatures (S + 1)/S times as large as these classical ones.", "With a U the couplings and magnons may still be too strong. Classical spins order too low, which can hide that in the temperature.", "The values leave out spin–orbit coupling.", "The remaining notes are on the crystal's structure and ground state.", "The crystal's structure is within 0.1 Å of space group P312.", "In our tests on five chlorides and bromides, the gap in r²SCAN with a U was up to 1.5 eV too narrow. We have tested no fluoride, whose gap may be several eV too narrow.", "r²SCAN+U can choose the wrong magnetic order, or give one to a crystal that really has none.", "With a U, an order of the d orbitals can distort a crystal far more than it really does."], "caution": "Some of these results are doubtful; see the notes after them.", "structure": {"cell": {"a": 5.298, "b": 9.161, "c": 6.025, "beta": 90.16}, "sites": [["Tl", "2a", 0, 0, 0], ["Co", "2b", 0, 0.6671, 0.5], ["Ga", "2b", 0, 0.3337, 0.5], ["F", "4c", 0.1159, 0.4899, 0.6809], ["F", "4c", 0.1724, 0.1934, 0.6777], ["F", "4c", 0.2041, 0.8166, 0.6766]], "relaxed_in": "r²SCAN+U (U = 2.3 eV on Co)", "starting_structure": "a calculated one from the Alexandria database"}, "values": {"curie_temperature_K": null, "mean_field_temperature_K": null, "curie_weiss_temperature_K": -0.52, "model_keeps_the_order": false, "magnon_bandwidth_meV": null, "mean_spins_with_what_they_induce_μB": {"Co": 3.0}, "chief_couplings": [{"pair": "Co–Co", "distance_Å": 5.29, "neighbours": 4, "J_meV": -0.02}, {"pair": "Co–Co", "distance_Å": 5.29, "neighbours": 2, "J_meV": -0.01}, {"pair": "Co–Co", "distance_Å": 6.02, "neighbours": 2, "J_meV": -0.01}, {"pair": "Co–Co", "distance_Å": 8.02, "neighbours": 12, "J_meV": 0.0}]}, "ground_state": {"method": "r²SCAN+U", "program": "dft", "energy_above_hull_meV_per_atom": 27, "magnetic_order": "ferromagnetic", "kind_of_order_is_decided_in_this_method": false}, "notes_on_the_results": {"notes": ["They are fitted to E = −Σ J e·e over pairs of unit vectors, so a positive J favours parallel spins. There are 7 couplings, out to 8.0 Å, which take in those of longer bonds. The fit misses the energies by 0.00 meV per spin, where those energies span 0.11 meV per spin. One of the orders lies 0.11 meV per spin below the calculated order.", "All of one atom's couplings add up to: Co −0.14 meV.", "Cooled in UppASD, the model ends in another collinear order, 0.11 meV per spin below this order. In that state the Co–Co pairs at 5.29 Å that are parallel in this order have a mean cosine of −0.33, and the Co–Co pairs at 6.02 Å that are parallel in this order have a mean cosine of −1.00.", "In a classical Monte Carlo (UppASD) the cooled state orders at 0.21 K, against 0.34 K in mean field. Since that state isn't the collinear order that was calculated, neither of its temperatures is given as a value. In one direction the order has next to no stiffness, so the Monte Carlo's figure depends much on the shape of the sample that was simulated, and isn't given as a value.", "The remaining notes are on the crystal's structure and ground state.", "The crystal's relaxation began in space group P312 with 9 atoms in the primitive cell, and didn't keep that symmetry.", "The magnetic order is undecided, since the lowest states are too close to rank with confidence."]}, "run_times": {"this_property": ["r²SCAN+U single point, 6 runs (18 atoms, spin-polarised): from 38 s (30 k-points) to 56 s (36 k-points) on 4 vCPUs (Intel Xeon), summing to 4.4 min.", "r²SCAN+U single point, 14 runs (spin-polarised): from 15 s (18 atoms, 45 k-points) to 59 s (36 atoms, 3×3×3 k-mesh) on 16 vCPUs, summing to 7.6 min.", "UppASD, classical Heisenberg Monte Carlo temperature scan with the model's ground state (1 spin and 10 couplings per cell, supercells of some thousands of spins): 28 s on 16 vCPUs (AMD EPYC).", "Together these used 2.4 vCPU-hours."]}}